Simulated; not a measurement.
{"formula": "PaO(AsO4)", "space_group": "C2/c", "property": "spin–orbit splittings at the band edges", "method": {"name": "r²SCAN with spin–orbit coupling", "program": "dft", "known_error": "In our tests on 11 semiconductors with no atom heavier than tellurium, r²SCAN's split-off energies were typically 5% under the measured ones (in Carrier and Wei, arXiv:cond-mat/0403409), while its gaps are usually too narrow, and its spin splittings have had only one test against measurement (Sakano et al., arXiv:1205.3005)."}, "notes": ["The bands, and so the gap, were made self-consistent with spin–orbit coupling, with no atom moved.", "The crystal has an inversion, which with time reversal keeps every level twofold, so no band's spins are split.", "Coordinates of k are in the reciprocal axes of the conventional cell.", "The remaining notes are on the crystal's structure and ground state.", "Few compounds of Pa have been made, so a missing competing phase is likelier than usual.", "Where empty 5f levels set the gap, that in r²SCAN can be far narrower than a hybrid functional's, and we haven't tested it against measurement.", "With spin–orbit coupling a gap in r²SCAN is usually too narrow, so it needn't be nearer the real one than the gap without."], "structure": {"cell": {"a": 8.311, "b": 8.014, "c": 8.143, "beta": 120.06}, "sites": [["Pa", "4a", 0, 0, 0], ["As", "4e", 0, 0.3854, 0.25], ["O", "4e", 0, 0.9408, 0.25], ["O", "8f", -0.0097, 0.2632, 0.0759], ["O", "8f", 0.1916, 0.504, 0.34]], "relaxed_in": "r²SCAN", "starting_structure": "a calculated one from the Alexandria database"}, "values": {"r²SCAN_gap_without_the_coupling_eV": 3.51, "r²SCAN_gap_with_the_coupling_eV": 3.2, "valence_top_at": "zone-boundary point k = (0, 1, 0)", "conduction_bottom_at": "zone-boundary point k = (0, 1, 0)", "valence_spin_splitting_meV": 0, "valence_spin_splitting_coefficient_α_eV_Å": 0, "conduction_spin_splitting_meV": 0, "conduction_spin_splitting_coefficient_α_eV_Å": 0}, "ground_state": {"method": "r²SCAN", "program": "dft", "energy_above_hull_meV_per_atom": 0, "magnetic_order": "none"}, "notes_on_the_results": {"notes": ["Without the coupling, neither edge is a threefold level that lies clear of the other bands, so no split-off energy is given."]}, "run_times": {"this_property": ["r²SCAN+SOC single point with band energies (14 atoms, 36 k-points, with a search for the band edges over many further k-points): 19 s on 16 vCPUs (Intel Xeon)."]}}